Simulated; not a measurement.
{"formula": "CuPS", "space_group": "Pnma", "property": "band gap", "method": {"name": "HSE06, without phonons or spin–orbit coupling, but for the values that name the coupling", "program": "dft", "known_error": "In our tests on 80 compounds of Cu or Ag, HSE06 missed the measured gap by 0.35 eV on average, and was usually too narrow."}, "notes": ["HSE06's band edges were sought on its k-mesh, at points where the ground state's bands lie at or near their edges, and where its own levels pointed to a narrower gap. So a place that symmetry doesn't fix is usually taken from those bands, and is only rough.", "The change that spin–orbit coupling makes to the gap is from HSE06 made self-consistent with it.", "Coordinates of k are in the reciprocal axes of the conventional cell.", "The remaining notes are on the crystal's structure and ground state.", "r²SCAN puts Cu's and Ag's filled d levels too high, so such a compound's gap is typically 0.6 to 1.1 eV too narrow, and can close."], "values": {"band_gap_eV": 0.55, "gap_type": "indirect", "valence_top_at": "Γ", "conduction_bottom_at": "near k = (0, 0, 0.33)", "least_direct_gap_eV": 0.73, "least_direct_gap_at": "Γ", "band_gap_with_spin_orbit_eV": 0.54, "least_direct_gap_with_spin_orbit_eV": 0.73}, "structure": {"cell": {"a": 11.079, "b": 3.547, "c": 5.283}, "sites": [["Cu", "4c", 0.1598, 0.25, 0.0934], ["P", "4c", 0.0079, 0.25, 0.3611], ["S", "4c", 0.336, 0.25, 0.3136]], "relaxed_in": "r²SCAN", "starting_structure": "a calculated one from the Alexandria database"}, "ground_state": {"method": "r²SCAN", "program": "dft", "energy_above_hull_meV_per_atom": 3, "band_gap_eV": 0.0, "magnetic_order": "none"}, "notes_on_the_results": {"notes": ["The structure was relaxed as a metal's, since r²SCAN leaves it no gap."]}, "run_times": {"this_property": ["HSE06 single point with band energies, 6 runs (12 atoms): from 16 s (36 k-points, bands at 1 k-point) to 30 s (64 k-points, bands at 4 k-points) on 16 vCPUs (AMD EPYC), summing to 2.3 min.", "HSE06 single point, 3 runs (12 atoms): from 23 s (36 k-points) to 43 s (72 k-points) on 16 vCPUs (AMD EPYC), summing to 1.8 min.", "r²SCAN+SOC single point with band energies (12 atoms, 140 k-points, with a search for the band edges over many further k-points): 13 s on 16 vCPUs (AMD EPYC).", "HSE06+SOC single point with band energies, 2 runs (12 atoms, 64 k-points): 1.7 min (bands at 1 k-point) and 2.1 min (bands at 4 k-points) on 32 vCPUs (AMD EPYC).", "Together these used 3.2 vCPU-hours."]}}